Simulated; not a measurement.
{"formula": "CoFeO(PO4)", "space_group": "Pnma", "property": "altermagnetism and spin splitting", "method": {"name": "r²SCAN+U (U = 2.3 eV on Co and 2.5 eV on Fe)", "program": "dft", "known_error": "Its classing of a given order agreed with a second analysis for all 137 antiferromagnets in our tests, and r²SCAN overstated the largest splitting by 40% in the one metal that we set against photoemission (Yang et al., arXiv:2405.12575)."}, "notes": ["These values belong to the calculated collinear order, which may well not be the real one, and another order would have others.", "A mean splitting is over a k-mesh with points where symmetry allows no splitting, which in our tests made it typically 5% too low, and can hide most of a small one.", "The search can miss an order that alternates from cell to cell, which would be no altermagnet. In our tests on 166 altermagnets that such a search had put below all other sorts of order, a missed one cut that lead by over 25% in a quarter of them, and lay below the altermagnet in two.", "The remaining notes are on the crystal's structure and ground state.", "In our tests on oxides, the gap in r²SCAN with a U missed measured ones by 0.5 eV on average, and was about as often too wide as too narrow.", "r²SCAN+U can choose the wrong magnetic order, or give one to a crystal that really has none."], "values": {"is_altermagnet": true, "largest_spin_moment_within_a_sphere_μB": 3.9, "wave_type": "d", "mean_splitting_in_the_top_1_eV_of_filled_states_eV": 0.016, "mean_splitting_in_the_bottom_1_eV_of_empty_states_eV": 0.004, "largest_splitting_in_those_filled_states_eV": 0.141, "is_clearly_below_other_sorts_of_order": null, "best_other_order_less_best_altermagnet_meV_per_magnetic_atom": 9.3}, "structure": {"cell": {"a": 7.251, "b": 6.474, "c": 7.474}, "sites": [["Co", "4a", 0, 0, 0], ["Fe", "4c", 0.1486, 0.25, 0.2879], ["P", "4c", 0.3751, 0.25, 0.8625], ["O", "4c", 0.0489, 0.25, 0.5248], ["O", "4c", 0.201, 0.25, 0.9821], ["O", "4c", 0.4002, 0.25, 0.3527], ["O", "8d", 0.1299, 0.5587, 0.2398]], "relaxed_in": "r²SCAN+U (U = 2.3 eV on Co and 2.5 eV on Fe)", "starting_structure": "a measured one from the Crystallography Open Database"}, "ground_state": {"method": "r²SCAN+U", "program": "dft", "energy_above_hull_meV_per_atom": 0, "magnetic_order": "antiferromagnetic"}, "notes_on_the_results": {"notes": ["In the calculated order, spins are parallel out to 3.24 Å, and opposed in all of the Co–Fe pairs at 3.41 Å and in all of the Fe–Fe pairs at 3.67 Å. The real crystal's pattern can be another.", "It is an altermagnet, of d-wave type. No translation or inversion takes one spin's atoms to the other's, but a twofold screw rotation does. So the two spins' bands are split, with a sign that changes across two surfaces through Γ. Of the orders that were searched, the best that isn't an altermagnet lies 9.3 meV per Co or Fe atom higher. That compares the best order of each sort on the structure and k-points of the search's rougher runs, and so leaves out what each gains by relaxing.", "The splittings leave out spin–orbit coupling, and are between each band and the same band of the other spin at its k-point. The largest splitting found in the top 1 eV of the filled states is 0.14 eV, between −0.48 and −0.34 eV from the valence top, at a point near k = (0.25, 0.2, 0.25). Bands are paired in order of energy, which understates a splitting where they cross. Here k is in the reciprocal axes of the conventional cell."]}}